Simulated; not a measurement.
{"formula": "Ag2Au6In", "space_group": "C2/m", "property": "plasma frequency and Fermi velocity", "method": {"name": "r²SCAN", "program": "The DFT code and BoltzTraP2 26.3.1", "known_error": "In our tests on 28 metals, its plasma frequencies missed the measured ones by 13% in the median and were mostly too high, most of all in the magnets Fe and FeSn, at 1.7 and 2.6 times the measured."}, "notes": ["BoltzTraP2 interpolated the bands from 2896 irreducible k-points. The sums over the Fermi surface are at 300 K, without spin–orbit coupling. The plasma frequency is Drude's, unscreened. All electrons are taken to have one mean free path λ, which isn't calculated. Correlations that make electrons heavier are left out."], "structure": {"cell": {"a": 9.14, "b": 4.199, "c": 8.751, "beta": 106.9}, "sites": [["Ag", "4i", 0.3255, 0, 0.7699], ["Au", "4i", 0.0042, 0, 0.3324], ["Au", "4i", 0.3368, 0, 0.1102], ["Au", "4i", 0.3363, 0, 0.4453], ["In", "2a", 0, 0, 0]], "relaxed_in": "r²SCAN", "starting_structure": "a calculated one from the Alexandria database"}, "values": {"plasma_frequency_eV": 7.23, "rms_fermi_velocity_1e5_m_per_s": 11.6, "resistivity_times_mean_free_path_1e-16_ohm_m2": 11.4, "lowest_plasma_frequency_eV": 6.55, "highest_plasma_frequency_eV": 7.75, "resistivity_times_mean_free_path_along_best_axis_1e-16_ohm_m2": 10.0, "resistivity_times_mean_free_path_along_worst_axis_1e-16_ohm_m2": 13.5}, "ground_state": {"method": "r²SCAN", "program": "dft", "energy_above_hull_meV_per_atom": 19, "magnetic_order": "none"}, "notes_on_the_results": {"notes": ["The plasma frequency is 7.75 eV at 4° from a, 7.34 along b and 6.55 at 4° from the normal to the ab plane, with a root mean square of 7.23. On their own k-mesh, these sums have 0.27 states per eV and atom at the Fermi level.", "The resistivity times λ is 10.0 × 10⁻¹⁶ Ω m² at 5° from a, 11.1 along b and 13.5 at 5° from the normal to the ab plane, with a harmonic mean of 11.4."]}, "run_times": {"this_property": ["r²SCAN single point with band energies, 10 runs (9 atoms, 288 k-points): from 14 s (bands at 163 k-points) to 32 s (bands at 966 k-points) on 16 vCPUs (AMD EPYC), summing to 3.4 min.", "BoltzTraP2, band interpolation and Boltzmann transport, 4 runs (9 atoms, 5 bands): from 9 s (163 irreducible k-points) to 53 s (2,896 irreducible k-points) on 4 vCPUs (AMD EPYC), summing to 92 s.", "Together these used 61 vCPU-minutes."]}}